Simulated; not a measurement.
{"formula": "MnSe", "space_group": "P4/nmm", "property": "electric field gradients and quadrupole couplings", "method": {"name": "r²SCAN+rVV10", "program": "dft", "known_error": "In our tests on 74 crystals, none a known magnet or with a U, 83 quadrupole couplings lay typically 10% from the measured ones, but small ones can be far off, and in four salts with nearly degenerate d orbitals Fe's Mössbauer splittings were mostly 1.6 to 3 times too large."}, "notes": ["The gradients are for atoms at rest. Vzz is the tensor's principal value of largest size. A coupling is the size of eQVzz/h, for the isotope's tabulated quadrupole moment Q (Stone, IAEA, INDC(NDS)-0833, 2021).", "The gradients are those of the magnetic state, whose order, uneven filling of the orbitals or slight distortion can give a site a gradient or an asymmetry that the structure's symmetry forbids. Where it makes a site's atoms differ, the largest is given. An NQR line leaves out the hyperfine field of that order, which would split it.", "The remaining notes are on the crystal's structure and ground state.", "Without a U, the gap in r²SCAN+rVV10 of a compound with moments on an open d shell can be several times too narrow.", "r²SCAN+rVV10 can choose the wrong magnetic order, or give one to a crystal that really has none."], "caution": "The crystal's structure or ground state is in some doubt; see the notes after the results.", "structure": {"origin_choice": 2, "cell": {"a": 4.218, "c": 5.204}, "sites": [["Mn", "2a", 0.75, 0.25, 0], ["Se", "2c", 0.25, 0.25, 0.2668]], "relaxed_in": "r²SCAN+rVV10", "starting_structure": "a calculated one from the Materials Project"}, "values": {"sites": {"Mn": {"Vzz_1e21_V_per_m2": 3.0, "asymmetry": 0.0, "Vzz_axis": "along c", "isotope": "55Mn", "quadrupole_coupling_size_MHz": 24.0, "highest_NQR_line_MHz": 7.19}, "Se": {"Vzz_1e21_V_per_m2": -3.63, "asymmetry": 0.0}}}, "ground_state": {"method": "r²SCAN+rVV10", "program": "dft", "energy_above_hull_meV_per_atom": 53, "magnetic_order": "antiferromagnetic"}, "notes_on_the_results": {"notes": ["By Löwdin's projections, Mn's d orbitals hold 5.47 electrons, and dxy + dx²−y² − (dxz + dyz)/2 − dz² is +0.07, with z along the axis of Vzz. These counts move charge from anions to cations, so they compare only between sites with like neighbours, and to about 0.03 electron. A positive imbalance makes Vzz more positive, but uneven p orbitals, which aren't counted, often outweigh it.", "The remaining notes are on the crystal's structure and ground state.", "The crystal's relaxation moved far from the starting structure.", "The crystal lies 53 meV per atom above another structure of this formula, one from the Materials Project in space group P6_3/mmc."]}, "run_times": {"this_property": ["r²SCAN+rVV10 single point with electric field gradients (4 atoms, 512 k-points, spin-polarised): 32 s on 4 vCPUs (AMD EPYC).", "r²SCAN+rVV10 single point (4 atoms, 512 k-points, spin-polarised): 35 s on 4 vCPUs (AMD EPYC).", "Together these used 4.5 vCPU-minutes."]}}